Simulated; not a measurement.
{"formula": "V3Mo6Cr2", "space_group": "C2/m", "property": "magnetic ground state among collinear orders", "method": {"name": "r²SCAN", "program": "dft", "known_error": "On metals of V to Ni other than oxides and halides in our tests, it told rightly whether a magnet has a net moment or is an antiferromagnet in 82 of 96, made strong magnets' net moments 14% too large on average, and gave moments to 13 of 22 that have no magnetic order. Its competing phases and elements may have used any of our builds. Put on one zero, their energies agreed within 0.13 meV per atom in nine of ten, but about one magnetic run in fifty ended in another state."}, "notes": ["The moments are spins alone, and a site's is that within a sphere whose radius is about 0.4 of its atom's shortest bond.", "A label such as V1 counts that element's sites, in the structure's order.", "r²SCAN puts the magnetic metals Cr, Fe and Co too low in energy beside many of their compounds, so one that has been made can seem unstable, most of all where that element is among its competing phases.", "Plain r²SCAN's moments in the antiferromagnetic metals that we tested were about right where the measured ones are large, but 1 to 2 μB too high where those are about 2 μB or less. Plain r²SCAN also gives moments, small or large, to many metals that have no magnetic order."], "caution": "Some of these results are doubtful; see the notes after them.", "values": {"magnetic_order": "antiferromagnetic", "kind_of_order_is_decided_in_this_method": true, "net_moment_μB_per_formula_unit": 0.0, "site_moments_μB": {"V1": [1.27, -1.27], "V2": [0.27, -0.27], "Mo1": [0.39, -0.39], "Mo2": [0.04, -0.04], "Mo3": [0.24, -0.24], "Cr": [2.11, -2.11]}, "list_of_orders": [{"order": "the ground state's order (spins opposed in all of the Cr–Cr pairs at 2.50 Å, all of the Cr–V1 pairs at 2.62 Å and all of the Cr–Cr pairs at 11.64 Å)", "energy_meV_per_magnetic_atom": -132}, {"order": "spins opposed in all of the Cr–Cr pairs at 2.50 Å, all of the Cr–V1 pairs at 2.62 Å and none of the Cr–Cr pairs at 11.64 Å", "energy_meV_per_magnetic_atom": -127}, {"order": "spins opposed in all of the Cr–Cr pairs at 2.50 Å and half at 11.64 Å (no moment on V)", "energy_meV_per_magnetic_atom": -53}, {"order": "no moments", "energy_meV_per_magnetic_atom": 0}]}, "structure": {"cell": {"a": 27.618, "b": 4.334, "c": 2.669, "beta": 93.77}, "sites": [["V", "2a", 0, 0, 0], ["V", "4i", 0.1806, 0, 0.4564], ["Mo", "4i", 0.089, 0, 0.7357], ["Mo", "4i", 0.2731, 0, 0.1784], ["Mo", "4i", 0.3648, 0, 0.9125], ["Cr", "4i", 0.4575, 0, 0.6346]], "relaxed_in": "r²SCAN", "starting_structure": "a calculated one from the Alexandria database"}, "ground_state": {"method": "r²SCAN", "program": "dft", "energy_above_hull_meV_per_atom": 75}, "notes_on_the_results": {"notes": ["By their coarse meshes of k-points, the list's energies can be several meV off.", "Spins are opposed in all of the Cr–Cr pairs at 2.50 Å and in all of the Cr–V1 pairs at 2.62 Å.", "This is the lowest state found from 28 collinear starts. The list's distances and energies, per magnetic atom, are from rougher runs with fewer k-points, on one structure close to the final one. With the two compared states relaxed and with the full k-points, this state lies 86 meV per magnetic atom below the state without moments. The atoms that count as magnetic here are 1/3 of the V and all of the Cr."]}}